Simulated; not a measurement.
{"formula": "Co2Zn2Ge", "space_group": "P4/mbm", "property": "relaxed structure and formation energy", "method": {"name": "r²SCAN", "program": "dft", "known_error": "On magnetic metals in our tests, it missed measured formation enthalpies by 0.08 eV per atom and volumes by 2% on average. Its competing phases and elements may have used any of our builds. Put on one zero, their energies agreed within 0.13 meV per atom in nine of ten, but about one magnetic run in fifty ended in another state."}, "notes": ["A learned potential took the relaxation's first steps, and DFT finished it. No distortion of lower symmetry was looked for, except any that an order of spins or orbitals brings, so the crystal may be unstable against one.", "The hull is built from a list of measured and predicted phases of these elements, in the same method. Most of those were relaxed by a learned potential and then loosely by DFT, which in a few left the potential's cell as it was.", "In our tests the cohesive energies of 22 transition metals missed by 0.4 eV per atom on average, and a compound carries its elements' errors in proportion.", "The states at the Fermi level are averaged over about 0.1 eV.", "The formation energy is relative to ferromagnetic fcc Co (lower in r²SCAN than its usual form), hcp Zn and diamond Ge.", "Our list of phases has no other structure of this formula, so none was compared.", "r²SCAN puts the magnetic metals Cr, Fe and Co too low in energy beside many of their compounds, so one that has been made can seem unstable, most of all where that element is among its competing phases. In our tests, the formation energies of CoSb, Co₂P, Zr₂Co, HfCo₂, FeGe, FeSi and Cr₃Si lay about 0.1 to 0.2 eV per atom above measured ones, but those of Pt's alloys with Cr or Fe (CrPt₃, FePt, FePt₃ and Fe₃Pt) lay about as far below.", "r²SCAN can give a metal moments that are too large, or that the real one lacks, and can choose the wrong order."], "structure": {"cell": {"a": 5.846, "c": 3.865}, "sites": [["Co", "4g", 0.1411, 0.6411, 0], ["Zn", "4h", 0.3426, 0.8426, 0.5], ["Ge", "2a", 0, 0, 0]], "relaxed_in": "r²SCAN", "before_relaxation": {"source": "a calculated one from the Alexandria database", "space_group": "P4/mbm", "cell": {"a": 5.901, "c": 3.869}, "sites": [["Co", "4g", 0.1434, 0.6434, 0], ["Zn", "4h", 0.3438, 0.8438, 0.5], ["Ge", "2a", 0, 0, 0]]}}, "values": {"formation_energy_eV_per_atom": 0.051, "energy_above_hull_meV_per_atom": 134, "cohesive_energy_eV_per_atom": 3.2, "band_gap_eV": 0.0, "states_at_fermi_level_per_eV_per_atom": 0.64, "unenhanced_sommerfeld_coefficient_mJ_per_K2_per_mol_of_atoms": 1.5, "density_g_per_cm3": 8.08, "volume_Å3_per_atom": 13.21, "magnetic_order": "antiferromagnetic", "kind_of_order_is_decided_in_this_method": true, "net_moment_μB_per_formula_unit": 0.0, "dimensions_of_bonding": 3, "is_polar": false, "nearest_neighbours_Å": {"Co–Ge": 2.25, "Co–Zn": 2.55}, "neighbours": {"Co": "2 Ge at 2.25 Å, 1 Co at 2.33 Å and 6 Zn (2 at 2.55 and 4 at 2.61 Å)", "Zn": "6 Co (2 at 2.55 and 4 at 2.61 Å), 5 Zn (1 at 2.60 and 4 at 3.12 Å) and 4 Ge at 2.93 Å", "Ge": "4 Co at 2.25 Å and 8 Zn at 2.93 Å [distorted cuboctahedron]"}, "shortest_distances_of_other_pairs_Å": {"Ge–Ge": 3.86}, "lowest_mixture_of_other_formulas": [{"formula": "Co2Zn3", "space_group": "P4_132", "share_of_atoms": 0.438, "formation_energy_eV_per_atom": -0.069, "structure_is_from": "our own calculations"}, {"formula": "CoGe", "space_group": "Pnma", "share_of_atoms": 0.4, "formation_energy_eV_per_atom": -0.104, "structure_is_by_analogy": true}, {"formula": "Co2Zn11", "space_group": "I-43m", "share_of_atoms": 0.163, "formation_energy_eV_per_atom": -0.065, "structure_is_from": "the Materials Project"}], "energy_above_that_mixture_meV_per_atom": 134}, "run_times": {"relaxation_and_ground_state": ["The learned potential PET-OMat, first guess at the structure, which DFT may not use (10 atoms): 8 s on 4 vCPUs (AMD EPYC).", "r²SCAN single point, 7 runs (10 atoms): from 10 s (320 k-points, light settings) to 53 s (320 k-points, spin-polarised, light settings) on 4 vCPUs (Intel Xeon), summing to 3.6 min.", "r²SCAN single point, 8 runs (20 atoms, spin-polarised): from 8 s (192 k-points, light settings) to 25 s (360 k-points) on 16 vCPUs, summing to 2.0 min.", "r²SCAN relaxation, 2 runs (spin-polarised): 19 s (10 atoms, 300 k-points, 6 steps) and 24 s (20 atoms, 150 k-points, 5 steps) on 16 vCPUs (Intel Xeon).", "r²SCAN single point (10 atoms, 320 k-points, spin-polarised, light settings): 7.2 min on 4 vCPUs (Intel Xeon).", "r²SCAN single point with band energies (20 atoms, 360 k-points, bands at 90 k-points, spin-polarised): 56 s on 16 vCPUs (Intel Xeon).", "Together these used 1.7 vCPU-hours."]}}